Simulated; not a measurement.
{"formula": "TlPu(AsO4)2", "space_group": "C2/m", "property": "band gap", "method": {"name": "HSE06, without phonons or spin–orbit coupling", "program": "dft", "known_error": "We have no test on such magnets, and in our tests on four magnetic dioxides of actinides HSE06 missed the measured gap by 0.3 eV on average."}, "notes": ["The least direct gap is taken within one spin.", "Spin–orbit coupling, which is left out, splits a partly filled f shell, and may change this gap markedly.", "Coordinates of k are in the reciprocal axes of the conventional cell.", "The remaining notes are on the crystal's structure and ground state.", "A partly filled 5f shell has several states in r²SCAN, and a calculation can end in one that is up to 0.1 eV per atom above the lowest, with another gap and another ranking of the magnetic orders.", "r²SCAN puts the filled 5f levels of plutonium too high and the empty ones too low, so the real gap may be much wider than r²SCAN's, as it was by 1.5 to 2 eV in our tests of three dioxides.", "r²SCAN can choose the wrong magnetic order, or give one to a crystal that really has none."], "caution": "The crystal's structure or ground state is in some doubt; see the notes after the results.", "values": {"band_gap_eV": 1.93, "gap_type": "indirect, but nearly direct", "valence_top_at": "zone-boundary point k = (0.5, 0.5, −0.5)", "conduction_bottom_at": "zone-boundary point k = (0.5, 0.5, 0)", "least_direct_gap_eV": 1.94, "least_direct_gap_at": "zone-boundary point k = (0.5, 0.5, −0.5)", "band_gap_with_spin_orbit_eV": null}, "structure": {"cell": {"a": 8.757, "b": 5.73, "c": 8.426, "beta": 93.76}, "sites": [["Tl", "2a", 0, 0, 0], ["Pu", "2c", 0, 0, 0.5], ["As", "4i", 0.3691, 0, 0.7147], ["O", "4i", 0.2374, 0, 0.5534], ["O", "4i", 0.303, 0, 0.8907], ["O", "8j", 0.0198, 0.2608, 0.3186]], "relaxed_in": "r²SCAN", "starting_structure": "a calculated one from the Alexandria database"}, "ground_state": {"method": "r²SCAN", "program": "dft", "energy_above_hull_meV_per_atom": 77, "band_gap_eV": 1.02, "band_gap_with_spin_orbit_eV": 1.08, "magnetic_order": "ferromagnetic", "kind_of_order_is_decided_in_this_method": false}, "notes_on_the_results": {"notes": ["Both edges belong to the majority spin.", "HSE06 with spin–orbit coupling isn't set up here for magnets. The change that the coupling makes in r²SCAN would leave a gap of 1.98 eV, but what it does to this partly filled shell there needn't hold in HSE06.", "The remaining notes are on the crystal's structure and ground state.", "The ground state's moments on plutonium are the spins alone, without the orbital moments that spin–orbit coupling brings. The real moments on plutonium, and their order, may be quite different, or they may vanish.", "The magnetic order is undecided, since an order that lay near or below parallel spins in rougher runs has no final run on this structure.", "A distortion to a lower symmetry shifts atoms by up to 0.06 Å, which is averaged out in the structure that is given."]}, "run_times": {"this_property": ["HSE06 single point with band energies, 2 runs (12 atoms, 32 k-points, bands at 1 k-point, spin-polarised): 4.0 to 7.9 min each on 16 vCPUs.", "PBEsol+U single point, 2 runs (12 atoms, 12 k-points, spin-polarised): 14 to 39 s each on 4 vCPUs (Intel Xeon).", "PBEsol+U search for the lowest filling of the orbitals (12 atoms, 12 k-points, spin-polarised, light settings): 67 s on 4 vCPUs (Intel Xeon).", "Together these used 3.3 vCPU-hours."]}}